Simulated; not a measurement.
{"formula": "Sc4C2Sb", "space_group": "Cmcm", "property": "altermagnetism and spin splitting", "method": {"name": "r²SCAN", "program": "dft", "known_error": "Its classing of a given order agreed with a second analysis for all 137 antiferromagnets in our tests, so it is as sure as the calculated order and structure."}, "notes": ["These values belong to the calculated collinear order, which may well not be the real one, and another order would have others.", "The values leave out spin–orbit coupling.", "The remaining notes are on the crystal's structure and ground state.", "r²SCAN can give a metal moments that are too large, or that the real one lacks, and can choose the wrong order."], "structure": {"cell": {"a": 3.507, "b": 11.481, "c": 11.977}, "sites": [["Sc", "4a", 0, 0, 0], ["Sc", "4c", 0, 0.411, 0.25], ["Sc", "8f", 0, 0.2576, 0.5997], ["C", "8f", 0, 0.365, 0.0583], ["Sb", "4c", 0, 0.1097, 0.25]], "relaxed_in": "r²SCAN", "starting_structure": "a calculated one from the Alexandria database"}, "values": {"is_altermagnet": false, "largest_spin_moment_within_a_sphere_μB": 0.17}, "ground_state": {"method": "r²SCAN", "program": "dft", "energy_above_hull_meV_per_atom": 31, "magnetic_order": "antiferromagnetic"}, "notes_on_the_results": {"notes": ["In the calculated order, spins are parallel out to 3.51 Å, and opposed in all of the Sc2–Sc2 pairs at 6.00 Å and in none at 6.33 Å. An element's sites are numbered as they come in the structure. The real crystal's pattern can be another.", "It isn't an altermagnet, since a translation takes one spin's atoms to the other's, which makes the two spins' bands the same at every k-point. None of the orders that were searched is one."]}}